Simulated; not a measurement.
{"formula": "Ag2Cr2PS6", "space_group": "C2/m", "property": "magnetocrystalline anisotropy and orbital moments", "method": {"name": "r²SCAN with spin–orbit coupling, in the projected form, by second variation", "program": "dft", "known_error": "On insulators with first-row d³ or high-spin d⁵ ions in our tests, it missed the measured anisotropy by up to 0.35 meV per magnetic atom. On eight of those in the DFT code, second variation missed by up to 0.13 meV, which was half of that crystal's measured value, and gave the wrong sign for one with a tiny anisotropy. r²SCAN has no unique form for spins that can tilt. On 60 random magnets with small cells, in the DFT code but with older PAW data and coarser k-meshes, the spin–orbit part in its multicollinear form, which we trust less, differed from the projected form's by a median of 21%, and had the other sign for 6. In the projected form, second variation came within 10% of self-consistent runs for 56 of the 58 of those that had both."}, "notes": ["The anisotropy is for 0 K, and includes the dipolar energy. We haven't tested the orbital moments against measurements.", "An element's sites are numbered as they come in the structure.", "The remaining notes are on the crystal's structure and ground state.", "r²SCAN can choose the wrong magnetic order, or give one to a crystal that really has none."], "caution": "Some of these results are doubtful; see the notes after them.", "values": {"anisotropy_constant_MJ_per_m3": 0.017, "anisotropy_energy_meV_per_magnetic_atom": 0.011, "easy_axis": "b", "hard_axis": "[0.15 0 1]", "direction_is_clear_of_the_known_error": false, "orbital_moments_μB": {"spins along b": {"Cr": -0.018}, "spins along [1 0 −0.12]": {"Cr": -0.016}}}, "structure": {"cell": {"a": 6.021, "b": 10.37, "c": 6.864, "beta": 90.17}, "sites": [["Ag", "4g", 0, 0.1437, 0], ["Cr", "4h", 0, 0.337, 0.5], ["P", "2c", 0, 0, 0.5], ["S", "4i", 0.3233, 0, 0.6872], ["S", "8j", 0.1633, 0.1642, 0.3169]], "relaxed_in": "r²SCAN", "starting_structure": "a calculated one from the Alexandria database"}, "ground_state": {"method": "r²SCAN", "program": "dft", "energy_above_hull_meV_per_atom": 80, "magnetic_order": "antiferromagnetic"}, "notes_on_the_results": {"notes": ["In the calculated order, spins are parallel out to 6.02 Å, and opposed in all of the Cr–Cr pairs at 6.86 Å and in none at 6.91 Å. The real crystal's pattern can be another.", "Spin–orbit coupling is added to the collinear state by second variation. In r²SCAN the spin moments within atomic spheres are Cr ±2.58, P ±0.07, S1 ±0.09, S2 ±0.08 μB. Without spin–orbit coupling, and on a rough k-mesh, the gap is about 0.8 eV.", "The easiest direction comes out as b. Spins along [1 0 −0.12] cost 0.0111 meV per magnetic atom more, and along [0.15 0 1], the hardest, 0.0984. The barrier between the first two is K = 0.0166 MJ/m³. K is less than semilocal functionals usually miss by in an insulator, so which direction is easier isn't settled.", "In meV per magnetic atom, the energy along [1 0 −0.12] less that along b is made of +0.0084 from spin–orbit coupling in second variation and +0.0027 from the dipolar fields between the atoms (without a sample's shape). Half the change in each element's spin–orbit energy is Ag +0.0035, Cr +0.0078, P −0.0001, S −0.0029. That splits what two elements cause together equally between them, and would add up to the first part if second order were exact.", "Orbital moments are means over a site's atoms, projected on orthogonalised (Löwdin) atomic orbitals, in second variation, and positive where parallel to the atom's spin.", "The dipolar part is summed over the spin density of the run without spin–orbit coupling. It leaves out each atom's field on itself, taking an atom to be all the points that lie nearest to it.", "In its projected form, r²SCAN sees the spin density only along the direction that is being tested, so a tilt of the spins away from that direction has no exchange field.", "The finest k-mesh has 336 points, with a smearing of 0.05 eV. The directions are compared by their free energies at that smearing. The PAW data and the cutoff, of 528 eV, are the defaults of the DFT code.", "The remaining notes are on the crystal's structure and ground state.", "Without a U, the gap in r²SCAN of a compound with moments on an open d shell can be several times too narrow."]}, "run_times": {"this_property": ["r²SCAN single point (22 atoms, 42 k-points, spin-polarised): 47 s on 8 vCPUs (Intel Xeon).", "NumPy and SciPy, dipolar sum over the spin density: 23 s on 8 vCPUs (Intel Xeon).", "r²SCAN single point with force-theorem magnetic anisotropy, continued from the converged state, 2 runs (22 atoms, 42 k-points, spin-polarised): 1.9 min and 7.2 min (336-point k-mesh for the non-self-consistent bands) on 8 vCPUs (Intel Xeon).", "Together these used 82 vCPU-minutes."]}}